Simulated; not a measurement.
{"formula": "Tl(HF)2(AsF6)F2", "space_group": "P2_1/c", "property": "band gap under pressure", "method": {"name": "r²SCAN+rVV10, from cells of slightly less and more volume with the shape and atoms relaxed, at 0 K", "program": "dft", "known_error": "In our tests of r²SCAN on nine mostly stiff crystals without moments, the gap's dE/d ln V was on average 1.0 eV from the measured one and its dE/dP 7 meV per GPa, though a soft crystal's error per GPa can be many times that."}, "notes": ["Its molecules, chains or layers are only weakly bound to one another, so the modulus, and any slope per GPa, is rough.", "The slopes leave out spin–orbit coupling, which can change them.", "The remaining notes are on the crystal's structure and ground state.", "The gap of a halide in r²SCAN+rVV10 is typically 25 to 35% too narrow, by our tests."], "structure": {"cell": {"a": 5.613, "b": 5.45, "c": 21.682, "beta": 94.58}, "sites": [["Tl", "4e", 0.2429, 0.1313, 0.224], ["As", "4e", 0.4949, 0.7207, 0.1], ["H", "4e", -0.0071, 0.2207, 0.1012], ["H", "4e", 0.0945, 0.7822, 0.4891], ["F", "4e", 0.0342, 0.6569, 0.3573], ["F", "4e", 0.0298, 0.1853, 0.5427], ["F", "4e", 0.0695, 0.036, 0.7463], ["F", "4e", 0.2581, 0.699, 0.5463], ["F", "4e", 0.2906, 0.5817, 0.1449], ["F", "4e", 0.2775, 0.1661, 0.3413], ["F", "4e", 0.3098, 0.1231, 0.9419], ["F", "4e", 0.4358, 0.4948, 0.6389], ["F", "4e", 0.4231, 0.6908, 0.7615], ["F", "4e", 0.4521, 0.5511, 0.9355]], "relaxed_in": "r²SCAN+rVV10", "starting_structure": "a measured one from the Crystallography Open Database"}, "values": {"gap_slope_with_pressure_meV_per_GPa": 59.0, "gap_slope_with_log_volume_eV": -1.43, "least_direct_gap_slope_with_log_volume_eV": -1.43, "hydrostatic_bulk_modulus_GPa": 24.3}, "ground_state": {"method": "r²SCAN+rVV10", "program": "dft", "energy_above_hull_meV_per_atom": 0, "band_gap_eV": 2.8, "band_gap_with_spin_orbit_eV": 2.76, "magnetic_order": "none"}, "notes_on_the_results": {"notes": ["With 2% less and more volume (steps of 0.02 in ln V), and the shape and atoms relaxed, the pressure changes by +0.52 and −0.45 GPa, which is a bulk modulus of 24.3 GPa. Each 1% of volume changes a by −0.02%, b by 0.91% and c by 0.12%, and the angles too.", "The r²SCAN+rVV10 gap changes by +29 meV when squeezed and by −28 meV when stretched, so dE/d ln V is −1.43 eV and dE/dP is 59.0 meV per GPa.", "The gap stays direct, so the least direct gap has nearly the same slope.", "The remaining notes are on the crystal's structure and ground state.", "Its volume ends 6% smaller than in the measured structure from which it began. The calculation leaves out thermal and zero-point expansion."]}, "run_times": {"this_property": ["r²SCAN+rVV10 relaxation in a fixed cell, 9 runs (56 atoms, 64 k-points): from 51 s (4 steps) to 4.1 min (10 steps) on 16 vCPUs, summing to 22 min.", "r²SCAN+rVV10 single point with band energies, 3 runs (56 atoms, 18 k-points): from 21 s (bands at 25 k-points) to 41 s (bands at 36 k-points) on 16 vCPUs (Intel Xeon), summing to 97 s.", "Together these used 6.3 vCPU-hours."]}}